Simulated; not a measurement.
{"formula": "Ca5Ag2Sn", "space_group": "I4/mcm", "property": "Bader charges", "method": {"name": "r²SCAN, with Bader's analysis of the density", "program": "our DFT code", "known_error": "In our tests on over 100 crystals, our DFT code's and VASP's mean charges of an element differed by 0.01 e in the median, and by about 0.3 e at most, in perchlorates, where our DFT code's match a calculation with all the electrons."}, "notes": ["A Bader charge is not an oxidation state: in a salt it's usually smaller, and in an alloy it also counts how the atoms share the space.", "Our own script averages the atoms' charges, and gives any maximum of the density on a bond between two like atoms of a non-metal or metalloid to those atoms.", "Electrons between the atoms, as in an electride, count as an atom's unless the density has a maximum there.", "The values leave out spin–orbit coupling."], "values": {"mean_charges_e": {"Ca": 1.29, "Ag": -1.84, "Sn": -2.76}, "mean_basin_volumes_Å3": {"Ca": 17.6, "Ag": 43.8, "Sn": 65.1}}, "structure": {"cell": {"a": 8.04, "c": 14.894}, "sites": [["Ca", "4c", 0, 0, 0], ["Ca", "16l", 0.173, 0.673, 0.1439], ["Ag", "8h", 0.3791, 0.8791, 0], ["Sn", "4a", 0, 0, 0.25]], "relaxed_in": "r²SCAN", "starting_structure": "a calculated one from the Alexandria database"}, "ground_state": {"method": "r²SCAN", "program": "our DFT code", "energy_above_hull_meV_per_atom": 15, "magnetic_order": "none"}, "run_times": {"this_property": ["Our DFT code, r²SCAN single point with Bader charges (16 atoms, 200 k-points): 63 s on 4 vCPUs (Intel Xeon)."]}}